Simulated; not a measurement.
{"formula": "CuNbO3", "space_group": "P2_1/c", "property": "Seebeck coefficient against doping and temperature", "of": {"carriers": "holes"}, "method": {"name": "Boltzmann equation at a constant relaxation time, on r²SCAN's bands with spin–orbit coupling", "program": "The DFT code and BoltzTraP2 26.3.1", "known_error": "In our tests on 18 doped crystals with gaps under 1 eV in r²SCAN, it missed 76 measured coefficients by 24 μV/K in the median, and nine in ten by under 100."}, "notes": ["BoltzTraP2 interpolated the bands from 255 k-points that symmetry leaves distinct, and misses further points near the edges by about 1 meV.", "Each mass is that of one parabolic band with as many holes and the same conductivity or Seebeck coefficient. Those are of the holes alone, and count the undoped crystal's own among them.", "The values without an axis are for grains of all orientations side by side. In so low a symmetry the axes are the conductivity's principal ones, which are found anew at each doping and temperature.", "While one sign of carrier conducts, the coefficient depends on how the relaxation time changes with energy, and not on its length. The second set of values has scattering in proportion to the density of states, which in doped crystals missed measurements by more, nearly always falling short, and sometimes had the wrong sign.", "Doping only moves the Fermi level in the static crystal's bands, which is crude at 10²¹ per cm³. Phonon drag and polarons are left out, and whether the crystal can be so doped or so heated isn't calculated.", "The remaining notes are on the crystal's structure and ground state.", "A real form can lie above another if it is made at high pressure or temperature. DFT can also misrank two forms, as r²SCAN puts rutile above anatase, and hcp Co above bcc.", "r²SCAN binds monovalent Cu in oxides too weakly against divalent Cu and the metal, by about 0.1 eV for each Cu atom in our test against measurement. So it makes Cu₂O unstable against CuO and Cu, though the real one is stable.", "r²SCAN puts Cu's and Ag's filled d levels too high, so such a compound's gap is typically 0.8 to 1.5 eV too narrow, and can close."], "caution": "Some of these results are doubtful; see the notes after them.", "structure": {"cell": {"a": 5.65, "b": 5.115, "c": 7.685, "beta": 95.35}, "sites": [["Cu", "4e", 0.2403, 0.2303, 0.0025], ["Nb", "4e", 0.2584, 0.732, 0.2815], ["O", "4e", 0.0527, 0.0646, 0.8079], ["O", "4e", 0.247, 0.6215, 0.0056], ["O", "4e", 0.437, 0.0549, 0.1917]], "relaxed_in": "r²SCAN", "starting_structure": "a measured one from the Crystallography Open Database"}, "values": {"net_doping_per_cm3": [1e+18, 1e+19, 1e+20, 1e+21], "seebeck_coefficient_microvolt_per_K": {"300 K": [729, 530, 333, 145], "600 K": [544, 597, 402, 205], "900 K": [-410, -126, 412, 242]}, "seebeck_coefficient_with_scattering_by_density_of_states_microvolt_per_K": {"300 K": [677, 479, 282, 97], "600 K": [-182, 531, 357, 161], "900 K": [-476, -449, 260, 201]}, "seebeck_coefficient_by_axis_microvolt_per_K": {"best conducting": {"300 K": [731, 532, 334, 144], "600 K": [616, 594, 398, 200], "900 K": [-480, 14, 416, 236]}, "second": {"300 K": [704, 506, 309, 122], "600 K": [398, 585, 393, 203], "900 K": [-318, -282, 398, 251]}, "third": {"300 K": [778, 579, 381, 186], "600 K": [551, 623, 428, 224], "900 K": [-450, -165, 419, 248]}}, "conductivity_over_relaxation_time_1e18_per_ohm_m_s": {"300 K": [0.0079, 0.079, 0.78, 7.0], "600 K": [0.0061, 0.051, 0.5, 4.5], "900 K": [0.14, 0.1, 0.34, 3.1]}, "conductivity_over_relaxation_time_by_axis_1e18_per_ohm_m_s": {"best conducting": {"300 K": [0.014, 0.14, 1.4, 12], "600 K": [0.01, 0.088, 0.87, 7.8], "900 K": [0.17, 0.13, 0.57, 5.2]}, "second": {"300 K": [0.007, 0.07, 0.68, 5.4], "600 K": [0.0051, 0.039, 0.38, 3.4], "900 K": [0.16, 0.11, 0.26, 2.3]}, "third": {"300 K": [0.0029, 0.029, 0.3, 3.2], "600 K": [0.0031, 0.026, 0.26, 2.4], "900 K": [0.08, 0.058, 0.19, 1.7]}}, "undoped_seebeck_coefficient_microvolt_per_K": {"600 K": -501, "900 K": -429}, "undoped_seebeck_coefficient_with_scattering_by_density_of_states_microvolt_per_K": {"600 K": -682, "900 K": -474}, "undoped_seebeck_coefficient_by_axis_microvolt_per_K": {"best conducting": {"600 K": -376, "900 K": -490}, "second": {"600 K": -624, "900 K": -346}, "third": {"600 K": -511, "900 K": -469}}, "undoped_conductivity_over_relaxation_time_1e18_per_ohm_m_s": {"600 K": 0.0056, "900 K": 0.15}, "undoped_conductivity_over_relaxation_time_by_axis_1e18_per_ohm_m_s": {"best conducting": {"600 K": 0.007, "900 K": 0.18}, "second": {"600 K": 0.0069, "900 K": 0.17}, "third": {"600 K": 0.0027, "900 K": 0.086}}, "undoped_carriers_of_each_sign_per_cm3": {"600 K": 2e+17, "900 K": 5.8e+18}, "fermi_level_below_the_valence_band_top_eV": {"300 K": [-0.16, -0.1, -0.04, 0.03], "600 K": [-0.38, -0.26, -0.14, -0.02], "900 K": [-0.49, -0.43, -0.27, -0.09]}, "conductivity_mass_in_electron_masses": {"300 K": [3.6, 3.6, 3.6, 4.0], "600 K": [5.6, 5.6, 5.6, 6.2], "900 K": [8.5, 8.5, 8.6, 9.2]}, "seebeck_mass_in_electron_masses": {"300 K": [6.2, 6.2, 6.1, 5.8], "600 K": [5.3, 5.3, 5.3, 5.0], "900 K": [4.8, 4.8, 4.7, 4.6]}, "highest_power_factor_over_relaxation_time_1e10_W_per_m_K2_s": {"300 K": 15, "600 K": 19, "900 K": 18}, "doping_at_that_power_factor_per_cm3": {"300 K": 7e+20, "600 K": 1e+21, "900 K": 1e+21}, "seebeck_coefficient_at_that_power_factor_microvolt_per_K": {"300 K": 171, "600 K": 205, "900 K": 242}, "gap_of_these_bands_eV": 0.81}, "ground_state": {"method": "r²SCAN", "program": "dft", "energy_above_hull_meV_per_atom": 73, "magnetic_order": "none"}, "notes_on_the_results": {"notes": ["The undoped crystal's own electrons and holes change the coefficient by 10 μV/K or more up to 10¹⁸ per cm³ at 600 K and up to 10²⁰ at 900 K, and the second set's often at heavier doping and lower temperature too. Those values, of which some even have their sign reversed, hang on the gap, and on giving electrons and holes the same relaxation time. r²SCAN usually makes a gap too narrow. HSE06 gives these bands a gap of 1.80 eV.", "The bands have a gap of 0.81 eV, against a gap of 0.83 eV without spin–orbit coupling.", "Within 0.3 eV of their top, the valence bands have maxima at the zone-boundary point k = (0, 0.5, 0) (one valley, shared by 2 bands), at the zone-boundary point k = (0, 0.5, 0.5) (one valley, shared by 2 bands, 0.19 eV lower) and at Γ (one valley, 0.24 eV lower). Here k is in the reciprocal axes of the conventional cell. Valleys with a barrier of under 15 meV between them count as one.", "The undoped values hang on the gap, and the coefficient above all on the assumption that electrons and holes have the same relaxation time. At 300 K the gap is too wide for the sums to give them.", "The highest power factor is sought among the dopings of 10¹⁷ to 10²¹ per cm³ that give the coefficient the carriers' own sign, and leave the Fermi level within 0.5 eV of the gap. At 600 and 900 K it is still rising at one of those limits.", "The remaining notes are on the crystal's structure and ground state.", "The crystal's relaxation began in space group Pc with 20 atoms in the primitive cell, and ended within 0.03 Å of the higher symmetry of space group P2_1/c.", "Another structure of this formula, a measured one (COD 1530352) in space group C2/m, lies 41 meV per atom below the crystal."]}, "run_times": {"this_property": ["r²SCAN+SOC single point with band energies, 4 runs (20 atoms, 80 k-points): from 37 s (bands at 7 k-points) to 1.9 min (bands at 117 k-points) on 16 vCPUs (AMD EPYC), summing to 5.2 min.", "BoltzTraP2, band interpolation and Boltzmann transport (20 atoms, 25 bands, 255 irreducible k-points): 7 s on 4 vCPUs (Intel Xeon).", "BoltzTraP2, band interpolation and search for valleys (20 atoms, 25 bands, 255 irreducible k-points): 3 s on 4 vCPUs (Intel Xeon).", "Together these used 83 vCPU-minutes."]}}